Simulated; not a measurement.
{"formula": "InSbSe", "space_group": "Pm", "property": "point defect", "of": {"defect": "N on Se's site", "site": ["Se", "1a", 0.5966, 0, 0.864]}, "method": {"name": "r²SCAN+rVV10 supercell at one k-point, searched from several starting structures in PBEsol, corrected for its size, and set against HSE06's band edges", "program": "VASP 6.6.1, with our DFT code for the band edges and the permittivity, and pydefect 0.10.1 for the correction", "known_error": "Twenty-four acceptors' levels were 0.26 eV from measured ones on average, and mostly too deep; formation energies were 0.5 eV off for Schottky and Frenkel pairs, nearly all in halides, and a like calculation of neutral oxygen vacancies was 0.8 eV off."}, "notes": ["N₂ is taken as no richer than at 1000 K and 1 bar, and all else is at 0 K.", "The remaining notes are on the crystal's structure and ground state.", "Without spin–orbit coupling, a narrow gap in r²SCAN+rVV10 of a compound of Sb, Te, Hg or Tl can be too wide as well as too narrow."], "caution": "Some of these results are doubtful; see the notes after them.", "structure": {"cell": {"a": 6.799, "b": 4.072, "c": 7.56, "beta": 106.9}, "sites": [["In", "1a", 0, 0, 0], ["In", "1b", 0.4662, 0.5, 0.0224], ["Sb", "1a", 0.2002, 0, 0.3854], ["Sb", "1b", 0.4986, 0.5, 0.401], ["Se", "1a", 0.5966, 0, 0.864], ["Se", "1b", 0.0806, 0.5, 0.8069]], "relaxed_in": "r²SCAN+rVV10", "starting_structure": "a calculated one from the Alexandria database"}, "values": {"host_band_gap_eV": 1.36, "stable_charges": [0, -1], "transition_levels": [{"charges": "0/-1", "above_valence_band_eV": 0.27, "below_conduction_band_eV": 1.09}], "formation_energy_with_fermi_level_at_valence_band_top_eV": {"+1": 3.19, "0": 2.75, "-1": 3.01}, "formation_energy_with_fermi_level_in_mid_gap_eV": 2.34, "growth_for_these_energies": {"favours_the_defect": "most", "chemical_potentials_from_elements_at_0_K_eV": {"N": -1.03, "Se": -0.91}, "in_equilibrium_with": ["the phases into which the crystal would decompose, in its place", "N₂ gas at 1000 K and 1 bar", "elemental Sb", "solid InSe from the Materials Project", "solid InSb from the Materials Project"]}, "unpaired_electrons": {"0": 1, "-1": 0}, "capture_of_a_carrier": {"charge_before": 0, "captures": "electron", "zero_phonon_line_eV": 1.09, "relaxation_energy_eV": 0.12, "mean_phonon_energy_meV": null, "huang_rhys_factor": null, "classical_barrier_to_nonradiative_capture_eV": null, "emission_peak_if_radiative_eV": 0.97, "emission_width_at_300_K_eV": 0.18}}, "ground_state": {"method": "r²SCAN+rVV10", "program": "our DFT code", "energy_above_hull_meV_per_atom": 29, "magnetic_order": "none"}, "notes_on_the_results": {"notes": ["Charges from +1 to −1 were calculated, in a supercell of 48 atoms whose images lie 11.8 Å apart. There, at one mean-value k-point, away from Γ, VASP relaxed nine defect structures with PBEsol, and then, with r²SCAN+rVV10, the best at each charge that the defect held. A relaxation stops, often at its first step in the second functional, once it is predicted to gain under 4 meV more in the first or 8 meV in the second, and that gain is counted. One that runs out of steps may have up to 50 meV left. The size correction (after Kumagai and Oba) uses a static permittivity of 8.3 to 11.6 by axis. Of two sites it is on the one that is lowest at a charge of −1, by 0.31 eV in PBEsol. Its other charges were started only there, and on another site its levels may differ.", "Aligned by the mean electrostatic potential, HSE06's valence-band top lies 0.15 eV below r²SCAN+rVV10's, and its conduction-band bottom 0.16 eV above r²SCAN+rVV10's, whose gap is 1.05 eV with the supercell's settings. These values leave out spin–orbit coupling, which narrows the ground state's gap by 0.03 eV. Unless it is said below, a deep level stays put while those edges move, so its depth changes by that edge's shift.", "No positive state was found to be stable in the gap (though the crossing (+1/0) lies only 0.45 eV inside the valence band).", "At a charge of −1, it has 3 In at 2.13 Å, where Se had 3 In at 2.64 Å, and lies 0.4 Å off the site. At a charge of 0, with one unpaired electron and 47% of the atoms' spin on one N, it has 3 In at 2.14 Å, where Se had 3 In at 2.64 Å, and lies 0.6 Å off the site.", "These energies put the crystal 29 meV per atom above its competing phases of other formulas, which is within the functional's error, so it is taken as level with them, which narrows the chemical potentials' range or fixes them.", "At a charge of 0 the defect can capture an electron from the conduction-band bottom, which frees 1.09 eV. The atoms then move, by 2.6 amu^½ Å in mass-weighted distance, and give 0.12 eV to phonons, so the emission peaks at 0.97 eV. Of that relaxation, 0.04 eV is the correction for the cell's size, mostly for the ions' polarisation beyond it. The motion and its forces are only those within the cell. They relax too little within the cell for the phonons' energy to be told from noise, but by a classical estimate the band is 0.18 eV wide at half its height at 300 K. As it came, that energy is 21 meV, for a Huang–Rhys factor of 5.6, which is only for information. The two states' parabolas cross 2.0 eV up, which is the classical barrier to capture without light. Any error in HSE06's gap passes into these energies. With so little relaxation the barrier can't be told from noise either. In our tests in GaN, this method's emission peaks were 0.15 to 0.9 eV too low.", "At a charge of +1, where it isn't stable, the last carriers may be the band's own, which only so small a cell holds near the defect. Only the nearest neighbours are listed, so longer bonds may be left out."]}, "run_times": {"this_property": ["Our DFT code, r²SCAN single point, 2 runs (6 atoms): 9 s (50 k-points) and 12 s (200 k-points) on 4 vCPUs (AMD EPYC).", "Our DFT code, r²SCAN single point with band energies, 3 runs (6 atoms): from 7 s (96 k-points, bands at 4 k-points) to 22 s (50 k-points, bands at 103 k-points) on 4 vCPUs (AMD EPYC), summing to 37 s.", "Our DFT code, HSE06 single point with band energies (6 atoms, 80 k-points, bands at 5 k-points): 2.5 min on 16 vCPUs (Intel Xeon).", "Our DFT code, r²SCAN DFPT Γ-point phonons, permittivity and Born charges with their ground state (6 atoms, 120 k-points, further k-points of its own for the field's response): 2.1 min on 16 vCPUs (AMD EPYC).", "pydefect, finite-size charge corrections, 11 runs: 2 to 3 s each on 4 vCPUs (Intel Xeon), summing to 23 s.", "Its runs, timed or not, include those on the perfect crystal, and any on an element, but not those behind its hull of competing phases."]}}